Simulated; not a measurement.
{"formula": "W3Ni2N", "space_group": "P4_132", "property": "electric field gradients and quadrupole couplings", "method": {"name": "r²SCAN", "program": "our DFT code", "known_error": "In our tests on 74 crystals, 83 quadrupole couplings of various elements lay typically 10% from the measured ones, and within 25% four times in five, though small ones can be far off."}, "notes": ["The gradients are for atoms at rest. Vzz is the tensor's principal value of largest size. A coupling is the size of eQVzz/h, for the isotope's tabulated quadrupole moment Q (Stone, IAEA, INDC(NDS)-0833, 2021).", "Spin–orbit coupling is left out, which can move the gradients at and beside W. In our tests it moved some heavy elements' by next to nothing, and Bi's in Bi₂Se₃ by over half.", "The gradient at Ni is less sure than the known error says. In our repeats of gradients over 0.3 × 10²¹ V/m² that passed our other checks, our DFT code's and VASP's sizes differed by over a quarter at 17 of 48 sites of Ni and 12 of 44 of Ir, against 4% of all others.", "We haven't compared a gradient at W with measurement, so the known error doesn't cover it."], "caution": "Some of these results are doubtful; see the notes after them.", "values": {"sites": {"W": {"Vzz_1e21_V_per_m2": 22.4, "asymmetry": 0.63}, "Ni": {"Vzz_1e21_V_per_m2": 0.08, "asymmetry": 0.0, "isotope": "61Ni", "quadrupole_coupling_size_MHz": 0.313, "highest_NQR_line_MHz": 0.157}, "N": {"Vzz_1e21_V_per_m2": 0.73, "asymmetry": 0.0, "Vzz_axis": "along ⟨111⟩", "isotope": "14N", "quadrupole_coupling_size_MHz": 0.359, "highest_NQR_line_MHz": 0.269}}}, "structure": {"cell": {"a": 6.625}, "sites": [["W", "12d", 0.125, 0.1998, 0.4498], ["Ni", "8c", 0.0659, 0.0659, 0.0659], ["N", "4a", 0.375, 0.375, 0.375]], "relaxed_in": "r²SCAN", "starting_structure": "a calculated one from the Materials Project"}, "ground_state": {"method": "r²SCAN", "program": "our DFT code", "energy_above_hull_meV_per_atom": 0, "magnetic_order": "none"}, "notes_on_the_results": {"notes": ["Among the atoms of N, Vzz lies along 4 different directions.", "By Löwdin's projections, N's p orbital along the axis of Vzz holds 1.37 electrons, and the two across it 1.40 each on average. These counts move charge from anions to cations, so they compare only between sites with like neighbours, and to about 0.03 electron. In our tests an imbalance of under 0.2 electron followed the gradient poorly.", "At W and Ni, a coarser mesh of k-points may change the gradient by up to a quarter, or by 0.04 × 10²¹ V/m² where it is small."]}, "run_times": {"this_property": ["Our DFT code, r²SCAN single point with electric field gradients, 2 runs (24 atoms): 23 s (500 k-points) and 25 s (686 k-points) on 16 vCPUs (AMD EPYC).", "Our DFT code, r²SCAN single point (24 atoms, 500 k-points): 27 s on 16 vCPUs (AMD EPYC).", "Together these used 20 vCPU-minutes."]}}